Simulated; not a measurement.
{"formula": "ScMg5Au6", "space_group": "Immm", "property": "Mössbauer parameters", "of": {"nucleus": "197Au"}, "method": {"name": "r²SCAN", "program": "dft", "known_error": "Those of linear gold(I) were 11 to 38% too small, and those of square-planar gold(III) up to 1.9 mm/s off, most of all where the measured one is near zero."}, "notes": ["Spin–orbit coupling is left out, which can move the gradients at and beside Au. In our tests it moved some heavy elements' by next to nothing, and Bi's in Bi₂Se₃ by over half.", "The line was fitted to shifts from −1.47 to +2.45 mm/s, so one outside that range may be further off."], "structure": {"cell": {"a": 4.665, "b": 6.586, "c": 13.963}, "sites": [["Sc", "2a", 0, 0, 0], ["Mg", "2d", 0.5, 0, 0.5], ["Mg", "4i", 0, 0, 0.3336], ["Mg", "4j", 0.5, 0, 0.1668], ["Au", "4h", 0, 0.2508, 0.5], ["Au", "8l", 0, 0.2511, 0.1668]], "relaxed_in": "r²SCAN", "starting_structure": "a calculated one from the Alexandria database"}, "values": {"sites": {"Au1": {"isomer_shift_mm_per_s": null, "quadrupole_splitting_mm_per_s": null}, "Au2": {"isomer_shift_mm_per_s": null, "quadrupole_splitting_mm_per_s": 0.25, "Vzz_1e21_V_per_m2": 2.28, "asymmetry": 0.46, "Vzz_axis": "at 35° to its shortest bond (to Mg)"}}}, "ground_state": {"method": "r²SCAN", "program": "dft", "energy_above_hull_meV_per_atom": 13, "magnetic_order": "none"}, "notes_on_the_results": {"notes": ["The parameters are for atoms at rest. Velocities are for the γ ray of 77.3 keV. The splitting has the sign of eQVzz, for the ground level's tabulated quadrupole moment Q of +547 mb (Stone, IAEA, INDC(NDS)-0833, 2021). A site's number counts its element's sites in the structure's order.", "At Au1 the isomer shift comes out as +4.91 mm/s.", "At Au1 the calculation gives a quadrupole splitting of +0.04 mm/s, from Vzz = +0.35 along a and η = 0.71 (a coarser mesh of k-points changes it by 0.11 mm/s), with Vzz in 10²¹ V/m². The mesh changes the quadrupole splitting by more than its size, so it isn't given as a value.", "At Au2 the isomer shift comes out as +4.70 mm/s.", "By Löwdin's projections in the DFT code, Au1's d orbitals hold 9.76 electrons, and dxy + dx²−y² − (dxz + dyz)/2 − dz² is +0.03, with z along the axis of Vzz; Au2's d orbitals hold 9.80 electrons, and dxy + dx²−y² − (dxz + dyz)/2 − dz² is +0.02, with z along the axis of Vzz. These counts move charge from anions to cations, so they compare only between sites with like neighbours, and to about 0.03 electron. A positive imbalance makes Vzz more positive, but uneven p orbitals, which aren't counted, often outweigh it.", "The isomer shift is against a source in Pt, from the density at the nucleus by a straight line that is fitted to the measured shifts of 12 sites. It misses those by nearly a fifth of their range, so the shift isn't given as a value."]}, "run_times": {"this_property": ["r²SCAN single point with electric field gradients (12 atoms, 960 k-points): 80 s on 4 vCPUs (Intel Xeon).", "r²SCAN single point with electric field gradients on a coarser k-mesh as a check (12 atoms, 432 k-points): 69 s on 4 vCPUs (Intel Xeon).", "r²SCAN single point (12 atoms, 432 k-points): 9 s on 16 vCPUs (AMD EPYC).", "Together these used 12 vCPU-minutes."]}}